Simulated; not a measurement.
{"formula": "Pt9ZnSb2", "space_group": "P4/mmm", "property": "electric field gradients and quadrupole couplings", "method": {"name": "r²SCAN", "program": "dft", "known_error": "These runs use's own PAW data, which differ from the ground state's."}, "notes": ["The gradients are for atoms at rest. Vzz is the tensor's principal value of largest size. A coupling is the size of eQVzz/h, for the isotope's tabulated quadrupole moment Q (Stone, IAEA, INDC(NDS)-0833, 2021). A site's number counts its element's sites in the structure's order.", "Spin–orbit coupling is left out, which can move the gradients at and beside Pt and Sb. In our tests it moved some heavy elements' by next to nothing, and Bi's in Bi₂Se₃ by over half."], "caution": "Some of these results are doubtful; see the notes after them.", "values": {"sites": {"Pt1": {"Vzz_1e21_V_per_m2": -8.51, "asymmetry": 0.0, "Vzz_axis": "along c"}, "Pt2": {"Vzz_1e21_V_per_m2": -20.1, "asymmetry": 0.04, "Vzz_axis": "at right angles to c"}, "Pt3": {"Vzz_1e21_V_per_m2": -21.0, "asymmetry": 0.0, "Vzz_axis": "along c"}, "Pt4": {"Vzz_1e21_V_per_m2": -14.8, "asymmetry": 0.01, "Vzz_axis": "at right angles to c"}, "Zn": {"Vzz_1e21_V_per_m2": 0.33, "asymmetry": 0.0, "isotope": "67Zn", "quadrupole_coupling_size_MHz": 0.97, "highest_NQR_line_MHz": 0.291}, "Sb": {"Vzz_1e21_V_per_m2": 2.09, "asymmetry": 0.0, "isotope": "121Sb", "quadrupole_coupling_size_MHz": 27.4, "highest_NQR_line_MHz": 8.23}}}, "structure": {"cell": {"a": 3.998, "c": 12.009}, "sites": [["Pt", "1a", 0, 0, 0], ["Pt", "2e", 0, 0.5, 0.5], ["Pt", "2g", 0, 0, 0.3349], ["Pt", "4i", 0, 0.5, 0.1591], ["Zn", "1c", 0.5, 0.5, 0], ["Sb", "2h", 0.5, 0.5, 0.3189]], "relaxed_in": "r²SCAN", "starting_structure": "a calculated one from the Alexandria database"}, "ground_state": {"method": "r²SCAN", "program": "dft", "energy_above_hull_meV_per_atom": 51, "magnetic_order": "none"}, "notes_on_the_results": {"notes": ["By Löwdin's projections in the DFT code, Pt2's d orbitals hold 9.09 electrons, and dxy + dx²−y² − (dxz + dyz)/2 − dz² is +0.03, with z along the axis of Vzz; Pt3's d orbitals hold 9.11 electrons, and dxy + dx²−y² − (dxz + dyz)/2 − dz² is −0.02, with z along the axis of Vzz; Pt4's d orbitals hold 9.11 electrons, and dxy + dx²−y² − (dxz + dyz)/2 − dz² is +0.02, with z along the axis of Vzz. These counts move charge from anions to cations, so they compare only between sites with like neighbours, and to about 0.03 electron. A positive imbalance makes Vzz more positive, but uneven p orbitals, which aren't counted, often outweigh it.", "The gradient at Pt1, Pt2, Pt3 and Pt4 is what is left of large parts that cancel.", "At Zn and Sb, a coarser mesh of k-points may change the gradient by up to a quarter, or by 0.04 × 10²¹ V/m² where it is small.", "We haven't compared a gradient at Pt1, Pt2, Pt3 and Pt4 with measurement, so the known error doesn't cover it."]}, "run_times": {"this_property": ["r²SCAN single point with electric field gradients (12 atoms, 968 k-points): 54 s on 4 vCPUs (Intel Xeon).", "r²SCAN single point with electric field gradients on a coarser k-mesh as a check (12 atoms, 486 k-points): 56 s on 4 vCPUs (Intel Xeon).", "r²SCAN single point (12 atoms, 486 k-points): 38 s on 4 vCPUs (AMD EPYC).", "Together these used 9.9 vCPU-minutes."]}}